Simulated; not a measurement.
{"material": "amorphous SiO₂/largely crystalline HfO₂ with an oxide layer of 75% Sn and 25% Ge", "family": "dipole layers between amorphous silica and largely crystalline hafnia", "design": {"dopant": "Sn", "codopant": "Ge", "share": 25}, "added_cations_1e14_per_cm2": {"Ge": 1.81, "Sn": 5.44}, "method": "Learned potentials made this structure. NEP89 quenched the two films, and PET-MAD relaxed them, and then, with every mass set to 25 u, melted the middle of the stack at 5000 K, held it at 3200 K for 4.5 ps, cooled it to 1400 K in 9 ps and then to 100 K, and relaxed it. r²SCAN at 500 eV (PAW, Γ point, dipole correction) then relaxed it for up to 12 steps, towards 0.12 eV/Å. Atoms tagged 0 stayed where the potentials put them, and those tagged 2 moved as one body. The undoped stacks' and crystalline oxides' values were calculated beforehand in the DFT code, with the same PAW files. A threshold shift is the vacuum step of a blank, which is the same stack with a layer of HfO₂, less this stack's.", "check_against_measurements": "This method missed its check: for six elements, differences between mean shifts were 0.32 V off, where 0.25 was allowed and predicting no change gives 0.44. That supports a large change's direction, and not its size. The other quantities are unchecked. No measured shift was compared for Ge. No measured shift was compared for Sn.", "limits": "There is no silicon channel, gate metal or fixed charge, and the layer was put at the interface by hand. The potentials have no explicit long-range electrostatics. PET-MAD's energies favour large dipoles more than r²SCAN's do, so it probably exaggerates differences between layers. The slab's free faces can set its gap. The melt's height is fixed by an assumed volume for each oxide, which the added thickness mostly repeats.", "note": "This is one small glass. Its step scatters from glass to glass by 0.6 to 1.2 V, depending on the layer, so only the mean of many is a prediction. A state's shares are as the DFT code divides it among the atoms, and another division would give other shares.", "zero_of_the_shifts": "The blank only adds HfO₂ to HfO₂, which should shift nothing, yet its vacuum step lies 0.26 ± 0.05 V from that of the stack with no layer, for an unknown cause. So the zero of these shifts is unsure by about that much, and those from the blank were mostly more negative than the measured ones.", "threshold_shift_of_all_cells_V": {"mean": 0.03, "standard_error": 0.074, "cells": 123, "mean_from_the_stack_with_no_layer": 0.295}, "r2SCAN": {"vacuum_step_hafnia_less_silica_eV": -2.235, "slab_gap_eV": 2.503, "highest_filled_state_shares": {"O": 0.96, "Si": 0.04, "Hf": 0.0, "Sn": 0.0, "Ge": 0.0}, "lowest_empty_state_shares": {"O": 0.56, "Si": 0.01, "Hf": 0.08, "Sn": 0.35, "Ge": 0.01}, "threshold_shift_V": 0.613, "largest_force_left_eV_per_angstrom": 0.095, "dopants": {"Ge": {"effective_coordination_number": 3.95, "oxygen_bond_angstrom": 1.748, "share_of_its_oxygens_on_Si": 0.62, "share_of_its_oxygens_on_Hf": 0.38}, "Sn": {"effective_coordination_number": 5.07, "oxygen_bond_angstrom": 2.036, "share_of_its_oxygens_on_Si": 0.27, "share_of_its_oxygens_on_Hf": 0.69}}, "Si_O_Si_bridges": 43, "oxygens_on_one_Si": 11, "O_O_bonds": 0}, "structure_from_the_learned_potentials": {"cell_angstrom": [10.5, 10.5, 29.0], "elements": "O Si O Si O O O Si Si Si Si O O O O O O O Si O O O O O O O O Si Si O O O Si Si Si Si O O O O O Si O Si Si O O Si O O O Si Si Si O O Si O O O O O O O O O O Si Si O O Si O O O O Hf O Hf O Hf O O O O O O O Hf O O O O Hf O Hf Hf Hf Hf Hf O O O O O O O O Hf Hf O O O O O O O O Hf Hf O O Hf O Hf O O Hf O Hf O Hf O O Hf O Hf O Hf Hf O Hf O O O O O Sn O O Ge Sn O Sn Sn O Sn O O O Ge O O O Sn O O O", "tags": "111000110111011110001100110111010010110011110001111000000001000001000001122112111111121221121221221122221211112111222112122222222112112122121122111111111111111111111111", "positions_angstrom": [[6.547, 6.15, 13.477], [5.408, 2.12, 14.308], [7.199, 2.611, 10.083], [8.991, 2.382, 6.356], [5.299, 9.043, 7.255], [9.316, 6.219, 5.27], [4.721, 2.006, 15.786], [8.939, 0.503, 11.473], [4.609, 7.704, 7.838], [2.932, 5.446, 13.055], [8.281, 3.193, 11.192], [1.925, 9.991, 10.069], [9.418, 9.768, 7.617], [9.74, 3.462, 10.498], [7.546, 5.405, 10.136], [3.424, 6.44, 11.834], [4.222, 5.149, 9.682], [3.86, 3.095, 8.143], [1.38, 1.75, 6.714], [6.755, 5.609, 5.262], [2.898, 3.949, 12.424], [4.442, 7.676, 9.463], [10.026, 8.776, 5.268], [5.055, 3.831, 6.003], [7.628, 4.276, 12.201], [8.666, 0.564, 9.882], [8.08, 2.36, 7.709], [4.485, 6.484, 10.591], [0.298, 4.696, 10.191], [1.096, 8.368, 12.136], [10.437, 7.407, 7.467], [8.591, 1.915, 12.181], [5.292, 5.45, 5.936], [2.692, 6.386, 6.287], [2.617, 0.833, 9.485], [8.342, 5.941, 8.895], [5.918, 6.614, 11.289], [9.937, 5.694, 9.273], [0.071, 2.704, 6.628], [8.96, 0.892, 5.651], [1.734, 4.221, 9.538], [2.866, 2.324, 12.416], [0.612, 5.424, 11.581], [0.737, 9.375, 10.945], [9.948, 10.167, 6.119], [8.339, 5.241, 7.455], [8.464, 3.611, 5.436], [7.627, 1.467, 9.0], [10.48, 0.125, 11.652], [1.554, 1.874, 13.285], [6.108, 3.576, 14.366], [4.161, 2.634, 6.621], [5.199, 0.071, 7.77], [8.218, 5.172, 5.836], [0.951, 0.298, 6.116], [2.693, 2.35, 5.949], [10.4, 7.28, 5.836], [2.547, 5.174, 7.38], [3.906, 0.121, 8.748], [10.263, 8.622, 9.898], [8.208, 7.57, 8.736], [5.4, 6.366, 7.303], [3.919, 6.022, 5.252], [6.625, 0.3, 8.477], [1.715, 1.569, 8.278], [2.869, 1.767, 10.839], [4.995, 1.237, 6.644], [9.597, 8.398, 8.467], [3.162, 4.442, 8.707], [3.12, 7.67, 7.181], [1.366, 6.71, 5.435], [7.283, 5.838, 11.78], [3.978, 5.448, 14.345], [1.79, 9.66, 23.743], [1.791, 6.162, 23.748], [0.032, 6.166, 20.003], [3.981, 4.386, 19.609], [1.788, 2.66, 23.744], [9.177, 3.735, 16.366], [5.346, 6.058, 20.057], [6.545, 9.493, 18.215], [2.828, 9.672, 19.914], [8.508, 10.387, 17.653], [5.334, 4.41, 18.045], [5.705, 0.947, 18.281], [4.195, 4.412, 21.734], [2.828, 6.13, 19.929], [9.445, 4.418, 21.733], [2.941, 7.911, 23.319], [5.34, 9.613, 20.022], [2.879, 2.542, 19.521], [9.448, 7.91, 21.734], [9.455, 0.232, 14.796], [2.937, 0.911, 23.316], [6.716, 0.913, 21.931], [3.932, 7.882, 19.67], [0.355, 9.66, 22.214], [5.606, 6.162, 22.218], [6.547, 6.151, 18.264], [9.114, 7.894, 19.597], [9.442, 0.917, 21.731], [1.47, 4.412, 21.929], [9.481, 9.664, 23.682], [9.479, 2.665, 23.684], [7.93, 4.547, 17.908], [9.483, 6.162, 23.69], [7.889, 7.839, 17.769], [0.054, 9.515, 20.031], [1.414, 9.638, 18.423], [9.159, 4.438, 19.638], [6.72, 4.414, 21.928], [2.445, 4.512, 18.017], [0.141, 3.02, 20.059], [9.902, 7.615, 14.778], [4.191, 0.912, 21.734], [7.042, 6.162, 23.747], [4.232, 9.663, 23.692], [2.504, 7.859, 18.074], [6.579, 2.763, 18.089], [8.187, 0.913, 23.316], [2.684, 10.473, 14.833], [4.232, 6.16, 23.687], [8.191, 7.911, 23.318], [1.475, 7.912, 21.928], [2.938, 4.41, 23.318], [7.039, 2.664, 23.745], [6.722, 7.911, 21.93], [5.602, 2.663, 22.218], [7.041, 9.661, 23.744], [9.169, 0.702, 19.555], [0.423, 0.999, 18.575], [5.603, 9.661, 22.219], [7.682, 8.874, 15.007], [8.13, 2.488, 19.427], [0.352, 2.662, 22.215], [8.929, 5.038, 15.016], [8.189, 4.413, 23.317], [1.466, 0.911, 21.927], [4.112, 0.872, 19.62], [0.354, 6.163, 22.218], [5.33, 2.718, 20.083], [9.412, 9.065, 16.359], [4.197, 7.918, 21.737], [4.229, 2.662, 23.686], [7.722, 2.443, 16.507], [5.582, 9.577, 16.447], [10.457, 7.926, 17.953], [8.054, 6.81, 14.595], [7.98, 6.191, 19.807], [10.409, 4.544, 17.92], [5.631, 5.211, 14.665], [4.065, 0.186, 16.161], [8.606, 6.758, 12.463], [1.379, 6.201, 18.453], [0.951, 0.944, 14.955], [1.653, 5.986, 13.891], [0.18, 6.818, 12.898], [7.974, 9.567, 19.921], [6.458, 6.071, 15.998], [2.983, 0.49, 17.805], [7.862, 10.356, 14.017], [0.683, 9.958, 16.46], [0.49, 2.532, 16.249], [6.52, 0.932, 14.172], [1.269, 2.82, 18.303], [8.045, 9.922, 12.336], [4.307, 1.914, 13.127], [5.344, 7.781, 18.246]]}, "structure_after_r2SCAN": {"cell_angstrom": [10.5, 10.5, 29.0], "elements": "O Si O Si O O O Si Si Si Si O O O O O O O Si O O O O O O O O Si Si O O O Si Si Si Si O O O O O Si O Si Si O O Si O O O Si Si Si O O Si O O O O O O O O O O Si Si O O Si O O O O Hf O Hf O Hf O O O O O O O Hf O O O O Hf O Hf Hf Hf Hf Hf O O O O O O O O Hf Hf O O O O O O O O Hf Hf O O Hf O Hf O O Hf O Hf O Hf O O Hf O Hf O Hf Hf O Hf O O O O O Sn O O Ge Sn O Sn Sn O Sn O O O Ge O O O Sn O O O", "tags": "111000110111011110001100110111010010110011110001111000000001000001000001122112111111121221121221221122221211112111222112122222222112112122121122111111111111111111111111", "positions_angstrom": [[6.472, 5.944, 13.289], [5.442, 1.856, 14.096], [7.162, 2.491, 10.099], [8.991, 2.382, 6.356], [5.299, 9.043, 7.255], [9.316, 6.219, 5.27], [4.811, 1.639, 15.592], [9.018, 0.442, 11.364], [4.609, 7.704, 7.838], [2.967, 5.356, 13.008], [8.298, 3.083, 11.129], [1.94, 9.934, 10.027], [9.418, 9.768, 7.617], [9.71, 3.359, 10.35], [7.477, 5.288, 10.022], [3.508, 6.392, 11.852], [4.218, 5.154, 9.675], [3.86, 3.095, 8.143], [1.38, 1.75, 6.714], [6.755, 5.609, 5.262], [2.959, 3.877, 12.344], [4.396, 7.692, 9.455], [10.026, 8.776, 5.268], [5.055, 3.831, 6.003], [7.646, 4.188, 12.092], [8.794, 0.587, 9.779], [8.08, 2.36, 7.709], [4.505, 6.495, 10.559], [0.276, 4.598, 10.131], [1.113, 8.261, 12.078], [10.437, 7.407, 7.467], [8.669, 1.827, 12.134], [5.292, 5.45, 5.936], [2.692, 6.386, 6.287], [2.602, 0.795, 9.44], [8.342, 5.941, 8.895], [5.977, 6.66, 11.151], [9.92, 5.709, 9.343], [0.071, 2.704, 6.628], [8.96, 0.892, 5.651], [1.723, 4.187, 9.499], [2.881, 2.259, 12.303], [0.591, 5.179, 11.596], [0.775, 9.309, 10.915], [9.948, 10.167, 6.119], [8.339, 5.241, 7.455], [8.464, 3.611, 5.436], [7.652, 1.434, 8.965], [10.549, 0.062, 11.66], [1.573, 1.829, 13.176], [6.131, 3.31, 14.18], [4.161, 2.634, 6.621], [5.199, 0.071, 7.77], [8.218, 5.172, 5.836], [0.951, 0.298, 6.116], [2.693, 2.35, 5.949], [10.4, 7.28, 5.836], [2.547, 5.174, 7.38], [3.906, 0.121, 8.748], [10.248, 8.6, 9.903], [8.208, 7.57, 8.736], [5.4, 6.366, 7.303], [3.919, 6.022, 5.252], [6.625, 0.3, 8.477], [1.715, 1.569, 8.278], [2.852, 1.746, 10.748], [4.995, 1.237, 6.644], [9.597, 8.398, 8.467], [3.162, 4.442, 8.707], [3.12, 7.67, 7.181], [1.366, 6.71, 5.435], [7.258, 5.739, 11.635], [3.967, 5.234, 14.333], [1.815, 9.196, 23.32], [1.816, 5.698, 23.324], [0.083, 5.723, 19.595], [4.023, 3.921, 19.178], [1.814, 2.196, 23.32], [9.232, 3.36, 15.952], [5.379, 5.591, 19.65], [6.574, 9.049, 17.806], [2.874, 9.217, 19.51], [8.513, 10.025, 17.287], [5.383, 3.971, 17.621], [5.799, 0.492, 17.907], [4.22, 3.948, 21.311], [2.868, 5.666, 19.526], [9.47, 3.954, 21.309], [2.966, 7.447, 22.896], [5.373, 9.158, 19.604], [2.914, 2.079, 19.085], [9.474, 7.446, 21.311], [9.478, -0.084, 14.503], [2.963, 0.446, 22.893], [6.741, 0.449, 21.507], [3.97, 7.426, 19.255], [0.38, 9.196, 21.791], [5.631, 5.698, 21.795], [6.603, 5.705, 17.905], [9.165, 7.463, 19.195], [9.467, 0.453, 21.308], [1.495, 3.948, 21.506], [9.506, 9.2, 23.259], [9.504, 2.201, 23.26], [7.968, 4.098, 17.495], [9.508, 5.698, 23.266], [7.963, 7.428, 17.364], [0.092, 9.071, 19.634], [1.476, 9.195, 18.033], [9.179, 3.978, 19.229], [6.745, 3.949, 21.505], [2.476, 4.058, 17.621], [0.166, 2.565, 19.638], [9.908, 7.294, 14.58], [4.216, 0.448, 21.31], [7.067, 5.698, 23.323], [4.257, 9.199, 23.268], [2.545, 7.391, 17.68], [6.62, 2.31, 17.596], [8.212, 0.448, 22.892], [2.737, 10.164, 14.364], [4.257, 5.696, 23.264], [8.216, 7.447, 22.894], [1.5, 7.447, 21.504], [2.963, 3.946, 22.894], [7.064, 2.2, 23.321], [6.747, 7.446, 21.506], [5.627, 2.199, 21.794], [7.066, 9.197, 23.321], [9.201, 0.268, 19.148], [0.477, 0.544, 18.195], [5.628, 9.197, 21.795], [7.708, 8.587, 14.708], [8.158, 2.049, 18.988], [0.378, 2.198, 21.791], [8.961, 4.769, 14.715], [8.214, 3.948, 22.894], [1.492, 0.447, 21.504], [4.175, 0.426, 19.197], [0.38, 5.699, 21.795], [5.352, 2.266, 19.659], [9.47, 8.738, 16.022], [4.222, 7.454, 21.313], [4.254, 2.198, 23.263], [7.806, 2.033, 16.047], [5.565, 9.13, 16.053], [10.518, 7.548, 17.572], [8.037, 6.522, 14.383], [8.041, 5.746, 19.408], [10.441, 4.131, 17.536], [5.629, 4.934, 14.46], [4.097, -0.222, 15.718], [8.58, 6.633, 12.313], [1.422, 5.747, 18.058], [0.984, 0.585, 14.601], [1.699, 5.943, 13.801], [0.197, 6.672, 12.759], [8.01, 9.115, 19.52], [6.532, 5.752, 15.752], [3.059, 0.016, 17.394], [7.861, 10.086, 13.758], [0.772, 9.574, 16.053], [0.535, 2.133, 15.92], [6.478, 0.619, 13.868], [1.293, 2.375, 17.903], [8.081, 9.791, 12.06], [4.303, 1.753, 12.959], [5.402, 7.329, 17.861]]}, "run_times": ["melt and quench of 2 cells with the learned potential PET-MAD, 64 runs (168 atoms): 3,478 to 8,667 s each on 4 vCPUs (AMD EPYC).", "r²SCAN relaxation, 128 runs (168 atoms): 98 to 833 s each on 16 vCPUs (AMD EPYC, Intel Xeon).", "HSE06 single point, 4 runs (168 atoms): 520 to 907 s each on 16 vCPUs (AMD EPYC, Intel Xeon)."]}